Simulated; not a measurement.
{"formula": "CsFeScTe3", "space_group": "P2_1/m", "property": "band gap", "method": {"name": "HSE06, without phonons or spin–orbit coupling, but for the values that name the coupling", "program": "dft", "known_error": "In our tests on 44 magnetic insulators of 3d metals, HSE06 missed the measured gap, mostly an edge of absorption, by 0.7 eV on average, and was usually too wide."}, "notes": ["Whether the gap is direct is judged in the zone of the magnetic cell, which is twice as large as the crystal's primitive cell and folds its bands.", "HSE06 can open a false gap in a magnetic chalcogenide, pnictide or intermetallic compound of V, Cr, Fe, Co or Ni that is really a metal, or make a real gap far too wide: in one of our tests three times the measured one.", "That is with the moments along c, and is only an estimate, since a magnet's band edges may be other states in the two methods.", "The remaining notes are on the crystal's structure and ground state.", "r²SCAN's large moments can open a gap in a chalcogenide or pnictide of Fe, Co or Ni that is really a metal, as FeSe is, though a real gap may also be over twice as wide.", "r²SCAN+rVV10 can choose the wrong magnetic order, or give one to a crystal that really has none.", "r²SCAN puts the magnetic metals Cr, Fe and Co too low in energy beside many of their compounds, so this crystal's energy above the hull may be too high."], "caution": "Some of these results are doubtful; see the notes after them.", "structure": {"cell": {"a": 10.201, "b": 4.189, "c": 10.547, "beta": 113.76}, "sites": [["Cs", "2e", 0.2124, 0.25, 0.2385], ["Fe", "2e", 0.0658, 0.25, 0.5817], ["Sc", "2e", 0.6643, 0.25, 0.1404], ["Te", "2e", 0.1276, 0.25, 0.8494], ["Te", "2e", 0.5267, 0.25, 0.8432], ["Te", "2e", 0.7839, 0.25, 0.4536]], "relaxed_in": "r²SCAN+rVV10", "starting_structure": "a calculated one from the Open Quantum Materials Database"}, "values": {"band_gap_eV": 1.01, "gap_type": "indirect", "least_direct_gap_eV": 1.08, "band_gap_with_spin_orbit_eV": 1.02}, "ground_state": {"method": "r²SCAN+rVV10", "program": "dft", "energy_above_hull_meV_per_atom": 24, "band_gap_eV": 0.13, "band_gap_with_spin_orbit_eV": 0.14, "magnetic_order": "antiferromagnetic", "kind_of_order_is_decided_in_this_method": false}, "notes_on_the_results": {"notes": ["HSE06's state is the lower of two that were found with the d or f orbitals filled differently, by 16 meV per atom.", "The gap with spin–orbit coupling is HSE06's, plus the 0.01 eV that the coupling adds to the gap in r²SCAN+rVV10 on this structure.", "The coupling changes the ground state's gap by at most a third, and on average narrows its direct gaps by under a third of the least one, so the bands are taken not to be inverted by it.", "The remaining notes are on the crystal's structure and ground state.", "The ground state's band edges weren't searched for again with spin–orbit coupling, so its gap with that may be too wide."]}, "run_times": {"this_property": ["HSE06 single point with band energies, 2 runs (24 atoms, 10 k-points, bands at 7 k-points, spin-polarised): 75 s to 1.7 min each on 32 vCPUs.", "PBEsol+U single point, 2 runs (24 atoms, 6 k-points, spin-polarised): 15 to 19 s each on 4 vCPUs (AMD EPYC).", "PBEsol+U search for the lowest filling of the orbitals (24 atoms, 6 k-points, spin-polarised, light settings): 11 min on 4 vCPUs (AMD EPYC).", "Together these used 2.3 vCPU-hours."]}}